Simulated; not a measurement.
{"material": "amorphous SiO₂/largely crystalline HfO₂ with an oxide layer of 75% Gd and 25% Th", "family": "dipole layers between amorphous silica and largely crystalline hafnia", "design": {"dopant": "Gd", "codopant": "Th", "share": 25}, "added_cations_1e14_per_cm2": {"Gd": 5.44, "Th": 1.81}, "method": "Learned potentials made this structure. NEP89 quenched the two films, and PET-MAD relaxed them, and then, with every mass set to 25 u, melted the middle of the stack at 5000 K, held it at 3200 K for 4.5 ps, cooled it to 1400 K in 9 ps and then to 100 K, and relaxed it. r²SCAN in VASP at 420 eV (PAW, Γ point, dipole correction) then relaxed it for up to 12 steps, towards 0.12 eV/Å. Atoms tagged 0 stayed where the potentials put them, and those tagged 2 moved as one body. A threshold shift is the vacuum step of a blank, which is the same stack with a layer of HfO₂, less this stack's. The learned potential is poor for open 4f shells, so it melted Y in place of Gd, and only the DFT relaxation tells the two apart. There Gd is trivalent, with its 4f electrons held in the core, so their levels are left out of the gap. Our DFT code has no PAW file of Eu, Gd or Yb with 4f in the core, so VASP calculated these cells. The undoped ones are our DFT code's.", "check_against_measurements": "This method missed its check: for six elements, differences between mean shifts were 0.32 V off, where 0.25 was allowed and predicting no change gives 0.44. That supports a large change's direction, and not its size. The other quantities are unchecked. Measured with Gd alone, in other stacks: about −0.35 V from a cap of unknown dose, though +0.11 V without the gate's silicon overlayer (Caraveo-Frescas et al., Applied Physics Letters, 2012). No measured shift was compared for Th.", "limits": "There is no silicon channel, gate metal or fixed charge, and the layer was put at the interface by hand. The potentials have no explicit long-range electrostatics. PET-MAD's energies favour large dipoles more than r²SCAN's do, so it probably exaggerates differences between layers. The slab's free faces can set its gap. The melt's height is fixed by an assumed volume for each oxide, which the added thickness mostly repeats.", "note": "This is one small glass. Its step scatters from glass to glass by 0.6 to 1.2 V, depending on the layer, so only the mean of many is a prediction. A state's shares are of its weight inside VASP's PAW spheres, and another division would give other shares.", "zero_of_the_shifts": "The blank only adds HfO₂ to HfO₂, which should shift nothing, yet its vacuum step lies 0.26 ± 0.05 V from that of the stack with no layer, for an unknown cause. So the zero of these shifts is unsure by about that much, and those from the blank were mostly more negative than the measured ones.", "threshold_shift_of_all_cells_V": {"mean": -0.355, "standard_error": 0.073, "cells": 128, "mean_from_the_stack_with_no_layer": -0.09}, "r2SCAN": {"vacuum_step_hafnia_less_silica_eV": -1.252, "slab_gap_eV": 4.299, "highest_filled_state_shares": {"Si": 0.01, "O": 0.91, "Hf": 0.02, "Gd": 0.06, "Th": 0.01}, "lowest_empty_state_shares": {"Si": 0.0, "O": 0.14, "Hf": 0.57, "Gd": 0.18, "Th": 0.11}, "threshold_shift_V": -0.374, "largest_force_left_eV_per_angstrom": 0.192, "dopants": {"Gd": {"effective_coordination_number": 5.78, "oxygen_bond_angstrom": 2.342, "share_of_its_oxygens_on_Si": 0.57, "share_of_its_oxygens_on_Hf": 0.5}, "Th": {"effective_coordination_number": 5.46, "oxygen_bond_angstrom": 2.317, "share_of_its_oxygens_on_Si": 0.64, "share_of_its_oxygens_on_Hf": 0.09}}, "Si_O_Si_bridges": 39, "oxygens_on_one_Si": 18, "O_O_bonds": 0}, "structure_from_the_learned_potentials": {"cell_angstrom": [10.5, 10.5, 29.0], "elements": "Si Si O O Si O O Si O Si Si Si O O O O Si Si O O O O Si O O O O O Si O Si O O O O O Si O Si O Si O O O O O O O O O Si O Si Si Si Si O Si O O O O O Si Si O O O O O O Si O O O O O O Hf O O O O O Hf O O Hf O Hf O O Hf O O O Hf Hf O Hf Hf O O Hf O O O O Hf Hf O Hf Hf Hf O O O O Hf O O O O O O O Hf O Hf Hf O O Hf O O O O Hf Hf Hf O Hf O O O O Gd Gd O Gd O Gd O Gd Gd Th O O O O O O O O Th", "tags": "100111101110010111010010101001011010100111000111111010001110000100111010112212212112222221111121121222211212222121211112221111112122212121211122111111111111111111111", "positions_angstrom": [[6.451, 1.956, 11.437], [10.06, 7.42, 6.135], [2.42, 7.739, 7.274], [3.652, 8.242, 9.659], [0.88, 0.496, 15.088], [0.421, 3.353, 9.221], [7.516, 2.354, 12.568], [6.4, 3.985, 6.682], [6.789, 0.503, 10.788], [0.437, 2.74, 12.935], [8.922, 7.741, 13.289], [7.18, 6.887, 5.829], [9.618, 8.591, 7.187], [4.076, 5.113, 16.078], [2.889, 2.609, 8.198], [0.648, 9.511, 9.892], [9.664, 2.83, 10.102], [7.237, 4.247, 9.551], [6.654, 5.325, 5.739], [6.405, 2.948, 10.149], [2.307, 5.9, 5.478], [6.117, 7.909, 5.098], [0.303, 5.331, 14.42], [0.992, 3.598, 6.672], [4.061, 4.313, 9.86], [8.722, 7.001, 5.269], [9.699, 8.209, 11.905], [6.251, 1.048, 8.246], [8.091, 9.01, 7.552], [10.365, 4.21, 13.299], [3.432, 8.661, 8.124], [2.346, 0.852, 10.386], [1.873, 5.766, 14.195], [0.709, 1.144, 8.119], [5.105, 1.628, 12.295], [4.889, 4.062, 7.251], [4.937, 5.086, 11.009], [2.571, 5.163, 7.952], [4.986, 8.916, 5.723], [3.807, 8.877, 12.328], [1.595, 0.154, 9.124], [8.484, 9.016, 14.256], [0.806, 8.001, 5.231], [0.138, 6.085, 6.896], [6.625, 2.439, 6.1], [1.206, 9.748, 12.579], [8.742, 1.644, 9.42], [4.987, 4.334, 12.435], [2.072, 2.751, 12.957], [6.346, 5.442, 10.206], [3.363, 7.801, 11.181], [2.778, 10.134, 8.117], [0.62, 8.812, 11.383], [1.266, 2.675, 8.007], [3.678, 4.028, 8.318], [6.469, 0.862, 6.621], [1.738, 7.575, 11.39], [3.779, 6.697, 16.39], [8.709, 4.143, 10.209], [7.447, 4.266, 7.881], [7.717, 10.283, 6.565], [4.834, 8.659, 7.33], [3.55, 8.438, 5.037], [7.454, 0.618, 9.328], [1.484, 5.181, 6.726], [7.299, 7.582, 7.315], [10.278, 2.31, 11.523], [7.953, 9.603, 9.029], [0.263, 9.508, 15.261], [5.354, 0.035, 5.696], [4.202, 7.532, 15.023], [2.321, 7.546, 5.659], [2.486, 6.014, 18.509], [5.117, 2.194, 17.869], [3.642, 4.41, 23.912], [6.088, 7.904, 23.96], [10.32, 7.866, 20.062], [6.407, 6.152, 22.148], [7.524, 0.904, 22.428], [10.274, 0.818, 19.861], [3.686, 6.149, 21.952], [4.388, 2.381, 15.017], [0.008, 4.599, 15.819], [8.941, 9.652, 21.951], [7.525, 4.403, 22.434], [8.895, 7.904, 23.908], [3.641, 0.905, 23.903], [2.276, 7.901, 22.429], [6.082, 0.9, 23.953], [1.188, 4.444, 18.808], [7.792, 0.946, 20.332], [10.409, 2.854, 18.3], [9.226, 9.547, 19.835], [7.224, 8.203, 16.399], [8.889, 0.906, 23.904], [5.266, 9.857, 18.094], [1.194, 7.745, 18.483], [10.189, 6.152, 23.537], [2.519, 8.033, 20.111], [2.276, 4.403, 22.434], [4.941, 9.65, 23.531], [6.406, 2.654, 22.145], [1.161, 9.653, 22.15], [1.248, 1.032, 18.542], [5.08, 0.954, 20.134], [6.086, 4.399, 23.963], [10.309, 4.451, 20.223], [8.935, 2.657, 21.951], [4.938, 6.151, 23.539], [2.272, 0.904, 22.432], [3.686, 2.66, 21.953], [8.963, 6.101, 19.797], [7.527, 7.902, 22.433], [3.917, 2.684, 19.784], [1.157, 6.152, 22.142], [2.531, 0.922, 20.266], [7.773, 7.94, 20.183], [7.446, 6.125, 18.343], [9.031, 2.751, 19.886], [8.893, 4.41, 23.909], [3.689, 9.65, 21.947], [1.156, 2.653, 22.142], [2.603, 10.026, 18.114], [5.079, 7.95, 19.932], [2.553, 4.331, 20.361], [7.828, 4.38, 20.34], [8.856, 9.481, 16.269], [8.305, 0.829, 15.94], [10.188, 9.652, 23.539], [3.962, 6.218, 19.824], [0.838, 7.9, 23.959], [0.832, 0.904, 23.961], [4.938, 2.653, 23.538], [4.945, 4.474, 19.441], [0.836, 4.4, 23.96], [0.796, 1.256, 16.516], [3.645, 7.903, 23.902], [3.892, 9.719, 19.763], [10.187, 2.653, 23.536], [6.542, 7.98, 18.38], [2.449, 2.705, 18.363], [6.545, 0.938, 18.721], [6.412, 9.651, 22.14], [8.935, 6.154, 21.951], [10.462, 6.106, 18.29], [4.159, 6.448, 11.438], [4.027, 0.612, 16.398], [6.086, 4.376, 17.488], [0.083, 1.604, 14.119], [1.951, 8.087, 14.347], [7.269, 3.551, 15.781], [9.331, 2.824, 16.388], [10.338, 9.285, 17.92], [3.565, 4.195, 14.058], [6.215, 8.293, 14.41], [3.124, 0.649, 12.397], [7.499, 7.046, 13.127], [7.772, 2.59, 18.264], [7.843, 9.775, 18.3], [2.285, 7.483, 16.551], [4.844, 6.874, 17.665], [2.458, 0.145, 14.744], [10.088, 6.828, 14.127], [5.53, 10.368, 14.994], [6.546, 1.88, 14.486]]}, "structure_after_r2SCAN": {"cell_angstrom": [10.5, 10.5, 29.0], "elements": "Si Si O O Si O O Si O Si Si Si O O O O Si Si O O O O Si O O O O O Si O Si O O O O O Si O Si O Si O O O O O O O O O Si O Si Si Si Si O Si O O O O O Si Si O O O O O O Si O O O O O O Hf O O O O O Hf O O Hf O Hf O O Hf O O O Hf Hf O Hf Hf O O Hf O O O O Hf Hf O Hf Hf Hf O O O O Hf O O O O O O O Hf O Hf Hf O O Hf O O O O Hf Hf Hf O Hf O O O O Gd Gd O Gd O Gd O Gd Gd Th O O O O O O O O Th", "tags": "100111101110010111010010101001011010100111000111111010001110000100111010112212212112222221111121121222211212222121211112221111112122212121211122111111111111111111111", "positions_angstrom": [[6.42, 2.026, 11.299], [10.06, 7.42, 6.135], [2.42, 7.739, 7.274], [3.628, 8.206, 9.648], [0.509, 0.781, 14.917], [0.406, 3.41, 9.169], [7.416, 2.518, 12.452], [6.4, 3.985, 6.682], [6.858, 0.566, 10.754], [0.195, 3.023, 12.805], [8.562, 8.012, 13.059], [7.18, 6.887, 5.829], [9.618, 8.591, 7.187], [3.661, 5.473, 15.921], [2.889, 2.609, 8.198], [0.607, 9.531, 9.765], [9.597, 2.934, 9.984], [7.194, 4.347, 9.519], [6.654, 5.325, 5.739], [6.371, 3.021, 10.024], [2.307, 5.9, 5.478], [6.117, 7.909, 5.098], [-0.062, 5.653, 14.273], [0.992, 3.598, 6.672], [4.034, 4.366, 9.867], [8.722, 7.001, 5.269], [9.574, 8.4, 11.791], [6.251, 1.048, 8.246], [8.091, 9.01, 7.552], [10.023, 4.444, 13.221], [3.432, 8.661, 8.124], [2.286, 0.924, 10.342], [1.466, 6.138, 13.959], [0.709, 1.144, 8.119], [5.004, 1.744, 12.028], [4.889, 4.062, 7.251], [4.9, 5.179, 11.003], [2.571, 5.163, 7.952], [4.986, 8.916, 5.723], [3.786, 9.072, 12.244], [1.591, 0.172, 9.093], [8.109, 9.324, 13.962], [0.806, 8.001, 5.231], [0.138, 6.085, 6.896], [6.625, 2.439, 6.1], [1.062, 10.0, 12.406], [8.725, 1.729, 9.283], [5.0, 4.416, 12.427], [1.821, 3.095, 12.786], [6.288, 5.541, 10.171], [3.305, 7.912, 11.196], [2.778, 10.134, 8.117], [0.508, 8.963, 11.283], [1.266, 2.675, 8.007], [3.678, 4.028, 8.318], [6.469, 0.862, 6.621], [1.669, 7.76, 11.441], [3.417, 7.08, 16.163], [8.676, 4.262, 10.145], [7.447, 4.266, 7.881], [7.717, 10.283, 6.565], [4.834, 8.659, 7.33], [3.55, 8.438, 5.037], [7.49, 0.645, 9.282], [1.484, 5.181, 6.726], [7.299, 7.582, 7.315], [10.118, 2.443, 11.428], [7.981, 9.62, 9.025], [-0.154, 9.822, 15.001], [5.354, 0.035, 5.696], [3.868, 7.76, 14.723], [2.321, 7.546, 5.659], [2.108, 6.544, 18.176], [4.771, 2.722, 17.539], [3.251, 4.955, 23.54], [5.696, 8.449, 23.588], [9.962, 8.408, 19.767], [6.016, 6.697, 21.776], [7.133, 1.449, 22.056], [9.861, 1.293, 19.526], [3.295, 6.694, 21.58], [3.92, 2.8, 14.69], [-0.173, 4.97, 15.732], [8.55, 10.197, 21.579], [7.133, 4.948, 22.062], [8.504, 8.449, 23.537], [3.25, 1.45, 23.531], [1.884, 8.446, 22.058], [5.691, 1.444, 23.581], [0.787, 4.98, 18.374], [7.388, 1.493, 19.983], [10.056, 3.311, 18.01], [8.817, 10.038, 19.472], [6.71, 8.716, 16.064], [8.498, 1.451, 23.532], [4.841, 10.375, 17.784], [0.819, 8.3, 18.179], [9.798, 6.697, 23.165], [2.147, 8.528, 19.812], [1.884, 4.948, 22.062], [4.549, 10.195, 23.16], [6.015, 3.199, 21.774], [0.77, 10.198, 21.778], [0.879, 1.583, 18.307], [4.676, 1.483, 19.784], [5.695, 4.944, 23.592], [9.913, 4.989, 19.804], [8.543, 3.202, 21.58], [4.547, 6.696, 23.168], [1.881, 1.449, 22.06], [3.294, 3.205, 21.581], [8.621, 6.645, 19.444], [7.136, 8.447, 22.062], [3.532, 3.232, 19.435], [0.765, 6.696, 21.771], [2.152, 1.48, 19.942], [7.387, 8.473, 19.846], [7.131, 6.697, 18.002], [8.643, 3.285, 19.537], [8.502, 4.955, 23.538], [3.297, 10.195, 21.575], [0.764, 3.198, 21.77], [2.119, 10.45, 17.895], [4.686, 8.479, 19.595], [2.128, 4.846, 19.979], [7.44, 4.915, 19.962], [8.388, 9.885, 15.937], [7.839, 1.235, 15.611], [9.797, 10.196, 23.167], [3.569, 6.739, 19.492], [0.446, 8.445, 23.588], [0.44, 1.449, 23.589], [4.546, 3.197, 23.167], [4.561, 4.991, 19.171], [0.445, 4.945, 23.588], [0.391, 1.563, 16.323], [3.254, 8.448, 23.53], [3.504, 10.22, 19.454], [9.795, 3.198, 23.165], [6.147, 8.497, 18.052], [2.096, 3.212, 17.99], [6.153, 1.452, 18.394], [6.02, 10.196, 21.768], [8.544, 6.699, 21.579], [10.1, 6.672, 17.952], [4.012, 6.488, 11.51], [3.623, 1.073, 16.157], [5.792, 4.911, 17.231], [-0.204, 1.914, 13.959], [1.615, 8.417, 14.113], [6.948, 4.073, 15.481], [8.971, 3.203, 16.071], [9.81, 9.642, 17.569], [3.242, 4.7, 13.813], [5.741, 8.75, 13.942], [2.973, 0.947, 12.391], [7.12, 7.414, 12.738], [7.414, 3.076, 17.922], [7.398, 10.284, 17.972], [1.994, 7.986, 16.29], [4.502, 7.311, 17.395], [2.082, 0.454, 14.596], [9.576, 7.043, 14.002], [5.018, 10.846, 14.588], [6.117, 2.422, 14.228]]}, "run_times": ["melt and quench of 2 cells with the learned potential PET-MAD, 64 runs (165 atoms): 2,091 to 6,829 s each on 4 vCPUs (AMD EPYC, Intel Xeon).", "r²SCAN relaxation in VASP, 128 runs (165 atoms): 1,042 to 4,880 s each on 16 vCPUs (AMD EPYC, Intel Xeon).", "HSE06 single point in VASP, 4 runs (165 atoms): 1,781 to 2,546 s each on 16 vCPUs (AMD EPYC)."]}